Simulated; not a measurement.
{"formula": "In3NpF7", "space_group": "Cm", "property": "relaxed structure and formation energy", "method": {"name": "r²SCAN", "program": "dft", "known_error": "On compounds of Pa to Cm in our tests, with or without rVV10, it missed over 50 measured formation enthalpies by 0.07 to 0.08 eV per atom and 147 volumes by 2.2% on average."}, "notes": ["The values with spin–orbit coupling rest on a further run, with no atom moved and the spins started along c. All the others leave it out. With Pa to Cm we haven't tested the coupling's effect on the formation energy against measurement, and it can differ much between functionals and between programs.", "The hull is built from a list of measured and predicted phases of these elements, in the same method. Most of those were relaxed by a learned potential and then loosely by DFT, which in a few left the potential's cell as it was.", "In our tests the cohesive energies of Th to Cm missed by up to 1 eV per atom.", "A label such as In1 counts that element's sites, in the structure's order.", "The formation energy is relative to tetragonal In, α-Np and F₂ molecules.", "Our list of phases has no other structure of this formula, so none was compared.", "A partly filled 5f shell has several states in r²SCAN, and a calculation can end in one that is up to 0.1 eV per atom above the lowest, with another gap and another ranking of the magnetic orders.", "The moments on neptunium are the spins alone, without the orbital moment, which opposes the spin and is usually as large or larger. The real moments on neptunium, and their order, may be quite different, or they may vanish.", "Neptunium has no stable isotope, so this crystal is radioactive.", "r²SCAN can choose the wrong magnetic order, or give one to a crystal that really has none."], "caution": "Some of these results are doubtful; see the notes after them.", "values": {"formation_energy_eV_per_atom": -2.768, "energy_above_hull_meV_per_atom": 128, "cohesive_energy_eV_per_atom": 4.38, "band_gap_eV": 1.49, "gap_is_direct": true, "least_direct_gap_eV": 1.49, "density_g_per_cm3": 5.19, "volume_Å3_per_atom": 20.78, "magnetic_order": "ferromagnetic", "kind_of_order_is_decided_in_this_method": false, "net_moment_μB_per_formula_unit": 3.0, "formation_energy_with_spin_orbit_eV_per_atom": -2.763, "band_gap_with_spin_orbit_eV": 1.47, "dimensions_of_bonding": 3, "is_polar": true, "nearest_neighbours_Å": {"Np–F": 2.13, "In–F": 2.33}, "neighbours": {"In1": "3 F (1 at 2.45 and 2 at 2.59 Å) [distorted InF₃ trigonal pyramid; 2 more F at 2.96 Å]", "In2": "3 F (1 at 2.33, 1 at 2.35 and 1 at 2.44 Å) [distorted InF₃ trigonal pyramid]", "Np": "7 F at 2.13 to 2.45 Å", "F1": "1 Np at 2.13 Å", "F2 and F5": "1 Np at 2.17 to 2.21 Å and 1 In at 2.35 to 2.45 Å", "F3 and F4": "2 In at 2.33 to 2.59 Å and 1 Np at 2.27 to 2.45 Å"}, "shortest_distances_of_other_pairs_Å": {"In–In": 3.7, "In–Np": 3.78}, "lowest_mixture_of_other_formulas": [{"formula": "InF2", "space_group": "C2/c", "share_of_atoms": 0.545, "formation_energy_eV_per_atom": -2.498, "structure_is_from": "Alexandria"}, {"formula": "NpF3", "space_group": "P6_3cm", "share_of_atoms": 0.364, "formation_energy_eV_per_atom": -4.219, "structure_is_by_analogy": true}, {"formula": "In", "share_of_atoms": 0.091}], "energy_above_that_mixture_meV_per_atom": 128}, "structure": {"cell": {"a": 9.803, "b": 8.119, "c": 6.956, "beta": 124.33}, "sites": [["In", "2a", 0, 0, 0], ["In", "4b", 0.0555, 0.2364, 0.5948], ["Np", "2a", 0.4986, 0, 0.1071], ["F", "2a", -0.3364, 0, 0.0004], ["F", "2a", 0.2923, 0, 0.1426], ["F", "2a", 0.6108, 0, 0.5229], ["F", "4b", 0.0948, 0.2503, 0.279], ["F", "4b", 0.3391, 0.1757, 0.8235]], "relaxed_in": "r²SCAN", "before_relaxation": {"source": "a calculated one from the Alexandria database", "space_group": "Cm", "cell": {"a": 8.849, "b": 8.991, "c": 6.993, "beta": 118.53}, "sites": [["In", "2a", 0, 0, 0], ["In", "4b", 0.0283, 0.2297, 0.5335], ["Np", "2a", 0.5178, 0, 0.0552], ["F", "2a", 0.0166, 0, 0.338], ["F", "2a", 0.3612, 0, 0.2161], ["F", "2a", 0.6832, 0, 0.9037], ["F", "4b", 0.1639, 0.3225, 0.2846], ["F", "4b", 0.3555, 0.1717, 0.8345]]}}, "notes_on_the_results": {"notes": ["DFT reaches this structure both by itself and after a learned potential has taken the relaxation's first steps. No distortion of lower symmetry was looked for, except any that an order of spins or orbitals brings, so the crystal may be unstable against one.", "The crystal's relaxation moved far from the starting structure.", "Through its 3 F, In1 shares corners with 2 In (In–F–In 118°) and 3 Np. Through its 3 F, In2 shares an edge with 1 Np, and corners with 2 In (In–F–In 118 to 133°) and 1 Np. Through its 7 F, Np shares edges with 2 In, and corners with 5 In.", "The magnetic order is undecided, since the lowest states are too close to rank with confidence.", "The magnetic order is in doubt, since the runs that ranked the orders may have filled the orbitals differently.", "The band gap is direct, at Γ. Both edges of the gap belong to the majority spin. r²SCAN puts the filled 5f levels of neptunium too high and the empty ones too low, so the real gap may be much wider than r²SCAN's, as it was by 1.5 to 2 eV in our tests of three dioxides."]}, "run_times": {"relaxation_and_ground_state": ["The learned potential PET-OMat, first guess at the structure, which DFT may not use (11 atoms): 15 s on 4 vCPUs (AMD EPYC).", "r²SCAN single point, 10 runs: from 22 s (11 atoms, 45 k-points, light settings) to 3.2 min (22 atoms, 24 k-points, spin-polarised, light settings) on 4 vCPUs (Intel Xeon), summing to 17 min.", "r²SCAN single point, 14 runs (spin-polarised, light settings): from 24 s (22 atoms, 64 k-points) to 3.1 min (22 atoms, 24 k-points) on 16 vCPUs, summing to 16 min.", "r²SCAN relaxation, unconverged, 2 runs (11 atoms, spin-polarised, 30 steps): 8.7 min (45 k-points) and 15 min (36 k-points) on 16 vCPUs (Intel Xeon).", "r²SCAN relaxation, 11 runs (spin-polarised): from 33 s (11 atoms, 45 k-points, 2 steps) to 10 min (22 atoms, 24 k-points, 19 steps) on 16 vCPUs (Intel Xeon), summing to 50 min.", "r²SCAN single point with band energies, 2 runs (11 atoms, 180 k-points, spin-polarised): 62 s (bands at 5 k-points) and 2.1 min (bands at 107 k-points) on 16 vCPUs (Intel Xeon).", "r²SCAN single point with band energies (11 atoms, 3×3×3 k-mesh, bands at 15 k-points, spin-polarised): 49 s on 4 vCPUs (Intel Xeon).", "r²SCAN+SOC single point with band energies (11 atoms, 3×3×3 k-mesh, bands at 15 k-points): 64 s on 16 vCPUs (AMD EPYC).", "Together these used 26 vCPU-hours."]}}